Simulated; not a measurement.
{"film": "amorphous In–Ga–Zn oxide (In:Ga:Zn = 2:1:1)", "defect": "an oxygen vacancy", "method": "Plane-wave PAW DFT in VASP 6.6.1, with the potentials In_d, Ga_d_GW, Zn, O and H, at 450 eV, in a periodic amorphous cell of about 72 metal atoms, made self-consistent at the one k-point (¼, ¼, ¼). Each run begins with a rough one in PBEsol, which in a charged cell gives a BRMIX warning, as it starts from neutral atoms. Every run is a single point at a structure that r²SCAN relaxed in our DFT code, in a cell that a learned potential had quenched. A defect's structure is a minimum from a search about one site. It needn't be the lowest there, nor its charge the stable one. The cell has one defect for about 100 O, and a uniform background cancels any charge. Its O are matched to the perfect film's by the least movement, which also names any vacant site, and a distance from the defect is from the nearest of that site and its H. r²SCAN and LAK are meta-GGAs, and HSE06 is a screened hybrid. A shift is a core electron's binding energy, as XPS sees it, less its element's mean in the perfect cell. An initial-state shift has no hole, and is that of the depth of r²SCAN's 1s level, for the metals too. A shift with the hole comes from the cost in total energy of taking an electron from one atom's O 1s, In 3d, Ga 2p or Zn 2p shell and out of the cell, while the valence electrons relax, without spin, and the atoms and the other core electrons are held. That cost less the 1s level's depth is set against its mean over eight O, or two atoms of that metal, drawn at random from the perfect cell, and the difference is added to the initial-state shift. A defect's cell is aligned with the perfect one on the levels of the half of the atoms that lie furthest from the defect. The atoms described are any hydroxyl's O, the nearest metal to any H on metal and, where electrons are trapped, the nearby metal or pair of metals whose spheres gain most s electrons in r²SCAN. Beside an H, those must also match the metals that hold the electrons in our DFT code. If that leaves no O or no metal, the most changed one is added, which is that within 4 Å whose 1s level the defect moves most, up or down. In, Ga and Zn count as bonded to O within 2.65, 2.35 and 2.5 Å, and to H within 2.45, 2.2 and 2.25, and H to O within 1.3.", "film's_making": "The film is modelled by 8 cubic, periodic and stoichiometric cells of 171 atoms, with no surface and no hydrogen of their own. A learned potential cooled each from a melt, at 10 K/ps from 1,900 to 700 K, at no pressure. r²SCAN relaxed the cells to zero pressure, though a cube keeps a shear stress of about 1 GPa, and aged them: it put a vacancy (neutral, and +2) or a proton at each O, or a hydride beside each metal atom, relaxed, undid that and relaxed again, and kept any form that was over 0.04 eV lower with no O–O or metal–metal bond. A wider search can still find lower ones. A sputtered or ALD film isn't made so, and its structure may differ.", "known_errors": "An initial-state shift can have the wrong sign beside a defect: in our first 450 or so defects, r²SCAN's hole added 0.4 to 1.0 eV at a hydroxyl, and took 0.3 to 1.0 eV from a metal with trapped electrons, 0.2 ± 0.1 from a hydride's metal and 0.1 ± 0.2 from an O beside a vacancy. Beside a charged defect that was alone, with no free carriers, the shifts would be roughly 0.2 eV higher for each positive charge and lower for each negative one, which can be 100% of them, and that isn't added. The few drawn atoms leave the zero of the shifts with a hole unsure by about 0.04 eV, or 8% of a shift of 0.5 eV. In five defects' cells, a cutoff of 600 eV or four k-points moved r²SCAN's shifts by at most 0.01 eV, or 2% of their mean size. Between gases, such shifts were within about 5% of those of PySCF with all electrons, though each metal had only two or three gases. No larger cell was tried, and no second code has repeated a film.", "lab_check": "Against hydroxyls' measured O 1s shifts in eight crystalline hydroxides and oxyhydroxides, r²SCAN's were 14% (0.16 eV) off on average, mostly too small, which passes our bar of 25%. LAK's and HSE06's were 12% off. In amorphous InGaZnO₄, ZnGa₂O₄ and ZnAl₂O₄, seven separations of O 1s from a metal's line, less the same in that metal's own oxide, were 92% (0.23 eV) off in r²SCAN, which misses that bar, though the sources themselves scatter by 0.1 to 0.3 eV. The shifts of metal–metal bonds in GaSe and InSe had the right sign and were 33% too small, but are too few for a test. No shift at a vacancy or a hydride was checked.", "series": "XPS shifts: oxygen vacancies in amorphous In–Ga–Zn oxide (In:Ga:Zn = 2:1:1)", "cell": {"name": "cell 2, site 107", "atoms_with_no_defect": "In36 Ga18 Zn18 O99", "side_Å": 13.01, "film's_density_g/cm³": 6.1}, "charge": "0", "metals_about_the_vacant_site_in_the_perfect_film": "In3Zn", "atoms_within_4_Å_of_the_defect_or_described_below,_by_their_numbers_in_this_cell,_xyz_in_Å": "the vacant site: 0.00 0.00 0.00; Zn 57: 0.70 -0.71 -1.49; In 31: -0.19 -1.66 0.83; In 6: -2.03 0.68 0.02; In 5: 1.67 0.82 1.15; O 118: -1.91 -0.67 1.83; O 92: 0.86 -0.74 2.50; O 167: 1.51 2.29 -0.32; O 98: 0.00 1.96 1.96; O 125: 2.62 -0.20 -1.28; O 148: -1.93 0.32 -2.17; O 100: 0.69 -2.66 -1.51; O 106: 0.69 0.09 -3.24; O 82: -1.87 2.77 -0.31; O 91: -1.49 -3.23 0.43; O 155: 1.40 -3.05 1.31; In 10: 0.10 3.56 0.61; O 136: -3.60 -0.75 -0.42; Ga 53: -0.83 1.09 -3.44; O 90: 3.45 -0.87 1.27; Ga 44: 2.42 -1.88 2.47", "about_this_form": ["In r²SCAN this form's highest filled level lies 0.3 to 0.7 eV under the conduction edge. ", "The film doesn't go back once this defect is undone, so its changes include a lasting rearrangement."], "atoms": [{"line": "O 1s of atom 125", "is": "the most changed O within 4 Å", "neighbours_(and_how_many_O_each_metal_has)": "Zn at 2.00 Å (3 O), In at 2.06 Å (5 O), In at 2.11 Å (5 O)", "from_the_defect_Å": 2.92, "in_the_perfect_film": "Ga at 1.96 Å (4 O), In at 2.12 Å (5 O), Zn at 2.13 Å (4 O), In at 2.16 Å (5 O)", "moved_from_there_Å": 0.37, "initial-state_shift_in_r²SCAN_eV": -0.38, "of_which_the_change_from_the_perfect_film_eV": -0.76, "shift_with_the_hole_eV": {"r²SCAN": -0.7, "LAK": -0.75, "HSE06": -0.73}}, {"line": "In 3d of atom 31", "is": "a metal with a share of the trapped electrons", "neighbours": "O at 2.08, 2.17, 2.18 and 2.22 Å; nearest metal Zn at 2.65 Å", "from_the_defect_Å": 1.86, "in_the_perfect_film": "O at 2.05, 2.11, 2.12, 2.16, 2.17 and 2.56 Å; nearest metal In at 3.05 Å", "moved_from_there_Å": 0.3, "s_electrons_gained_in_r²SCAN": 0.09, "initial-state_shift_in_r²SCAN_eV": 0.14, "of_which_the_change_from_the_perfect_film_eV": 0.19, "shift_with_the_hole_eV": {"r²SCAN": -0.45, "LAK": -0.49, "HSE06": -0.51}}], "other_atoms_within_4_Å": {"columns": "the atom (and its neighbours), its distance from the defect in Å, its initial-state shift in r²SCAN, and the change in that from the perfect film, in eV", "rows": ["Zn 57 (3 O, was 4 O) 1.79 0.47 0.58", "In 6 (5 O, was 6 O) 2.14 0.51 0.36", "In 5 (5 O, was 6 O) 2.19 0.15 0.44", "O 118 (In4) 2.73 0.01 0.14", "O 92 (In3Ga) 2.75 0.20 -0.14", "O 167 (In2Ga) 2.76 -0.12 0.06", "O 98 (In2Zn) 2.77 -0.65 0.07", "O 148 (InGa2) 2.92 -0.05 0.05", "O 100 (In2Zn, was In3Zn) 3.14 -0.22 -0.16", "O 106 (InGaZn) 3.31 -0.54 -0.16", "O 82 (In3Ga) 3.36 0.29 0.08", "O 91 (In3) 3.59 -0.48 -0.15", "O 155 (In2GaZn) 3.60 0.40 -0.20", "In 10 (6 O, was 7 O) 3.61 -0.46 -0.23", "O 136 (In3Ga) 3.70 -0.27 -0.06", "Ga 53 (4 O) 3.71 -0.47 -0.07", "O 90 (In3Ga) 3.78 0.35 -0.15", "Ga 44 (5 O) 3.94 0.07 -0.15"]}, "initial-state_shifts_in_r²SCAN_of_the_cell's_98_O": {"mean_change_from_the_perfect_film_of_the_13_within_4_Å_eV": -0.11, "greatest_eV": {"here": 1.04, "at_the_same_sites_in_the_perfect_film": 1.22}, "number_over_+0.8_eV": {"here": 1, "at_the_same_sites_in_the_perfect_film": 1}}, "mean_seconds_for_one_hole_on_16_vCPUs,_with_the_last_two_starting_from_r²SCAN's_orbitals": {"the start in PBEsol": 239, "r²SCAN": 424, "LAK": 562, "HSE06": 2782}, "run_times": ["r²SCAN ground state, with core levels and field gradients, in VASP, 2 runs (170 to 171 atoms): 487 to 526 s each on 16 vCPUs (AMD EPYC).", "single points with a core hole in r²SCAN, then LAK, then HSE06, in VASP, 2 runs (170 atoms): 3,758 to 4,257 s each on 16 vCPUs (AMD EPYC, Intel Xeon).", "LAK ground state, with core levels and field gradients, in VASP (170 atoms): 680 s on 16 vCPUs (AMD EPYC).", "HSE06 ground state, with core levels and field gradients, in VASP (170 atoms): 2,653 s on 16 vCPUs (AMD EPYC)."]}